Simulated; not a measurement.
{"title": "Infrared bands before and after a step. Next cycle's ligand exchange, on α-cristobalite SiO₂(101) with 4.9 single silanols per nm²: first SiCl₄ binds at O–H and loses Cl as HCl; then H₂O replaces the grafted group's Cl with OH, releasing HCl (three times); and in this step HfCl₄ binds at the grafted group's O–H and loses Cl as HCl", "sort": "next cycle's ligand exchange", "process": "Steps of this sort occur in a precursor's half-cycle of atomic layer deposition. These molecules and this surface are one of many combinations that were calculated for comparison, and need not be a working process.", "equation": "Si–O–H* + HfCl₄ → Si–O–HfCl₃* + HCl", "notation": "A star marks what is bound to the surface. The atoms before a grafted atom count the surface's hydrogens that its ligands have taken, and it may be bonded to more.", "surface": "α-cristobalite SiO₂(101) with 4.9 single silanols per nm², carrying the product of O–H* + SiCl₄ → O–SiCl₃* + HCl, and then of O–SiCl₃* + H₂O → O–SiCl₂(OH)* + HCl, and then of O–SiCl₂(OH)* + H₂O → O–SiCl(OH)₂* + HCl, and then of O–SiCl(OH)₂* + H₂O → O–Si(OH)₃* + HCl. Its Si atom is bonded to one O of the face's own", "molecules": ["SiCl₄, silicon tetrachloride", "H₂O, water", "HfCl₄, hafnium tetrachloride", "HCl, hydrogen chloride"], "series": [{"series": "on α-cristobalite SiO₂(101) with 4.9 single silanols per nm²: first SiCl₄ binds at O–H and loses Cl as HCl; then H₂O replaces the grafted group's Cl with OH, releasing HCl (three times); and in this step MCl₄ binds at the grafted group's O–H and loses Cl as HCl", "what_changes": "the central atom M", "here": "Hf"}, {"series": "on α-cristobalite SiO₂(101) with 4.9 single silanols per nm²: first SiCl₄ binds at O–H and loses Cl as HCl; then H₂O replaces the grafted group's Cl with OH, releasing HCl (three times); and in this step HfL₄ binds at the grafted group's O–H and loses L as HL", "what_changes": "the ligand L", "here": "Cl"}, {"series": "on α-cristobalite SiO₂(101) with 4.9 single silanols per nm², at a grafted M–OH: HfCl₄ binds at O–H and loses Cl as HCl", "what_changes": "the hydroxide or amide that is grafted beneath", "here": "Si(OH)₃"}], "method": {"structures": "The slab was cut from the bulk crystal, with two sheets of tetrahedra. Its lowest layers are held at the bulk's places, and their cut bonds are capped with H. Its top was annealed with the learned potential PET-MAD-S 1.6, and r²SCAN+rVV10 then chose among several forms. The cell has r²SCAN+rVV10's own lattice constants. A learned potential (or in a few steps a rule) proposed the step's product, and r²SCAN+rVV10 in our DFT code relaxed it and the surface before the step. Lower forms may exist. The periodic cell is 12.86 by 12.86 Å at 99°, with about 10 Å of vacuum along z. For this record each method relaxed all but the 40 held atoms again, in that same cell, by our quasi-Newton optimiser on VASP's forces, to 0.015 eV/Å unless a doubt says otherwise.", "dft": "Plane-wave PAW DFT in VASP 6.6.1, with a cutoff of 520 eV, the Γ point alone, Gaussian smearing of 0.01 eV, a dipole correction, and no spin unless a note says so. A value is r²SCAN+rVV10's unless it names another method.", "vibrations": "Each method's force constants are from central differences of its forces, at ±0.03 Å, or ±0.015 Å for an H on C, N, O, F or another H. Only the atoms whose positions are listed move: the added and the reacting groups, some other groups whose bond to H the step stretches, shortens or turns, and some of the atoms that hold them. The others are held in place, and atoms that a translation of the slab relates share their constants.", "bands": "A band gathers nearby modes with one assignment, and gives their summed intensity and their mean wavenumber, weighted by the intensities of r²SCAN+rVV10's modes. Another method's modes, and those with every moving H replaced by D, are matched by overlap, and left out where that is poor. Modes under 300 cm⁻¹ aren't given, nor the slab's own, nor most that are dark because like groups move out of phase. A band's coupling is the kinetic energy that the held neighbours would have as free masses, as a share of its own. It's stated from 4%, where the band is less sure, and the band is left out from 8%, or from 30% for a ligand's own motion. Some that are given still lie among the slab's own phonons, and would mix with them.", "assignments": "Our code makes the assignments, by each bond's share of the potential energy and the bends' kinetic energies. Shares are rough for bends, and for bonds in a ring or a bridge, so a name with a share under half is unsure too. “On” lists a group's bonded neighbours, and a dash says nothing of a bond's order. Symmetric and antisymmetric compare a bridge's bonds to like atoms, and otherwise the like bonds of the atom that is named first. A skeletal bend changes the directions of the named atom's bonds to heavy atoms. Its share is scaled down above 1100 cm⁻¹, where such motion is mostly recoil. A group is called hydrogen-bonded if its H points towards a C, N, O or F within 2.2 Å, and weakly so within 2.6 Å. Those limits are 2.3 and 2.9 Å for a heavier chalcogen or halogen, and 1.8 and 2.05 Å for a hydride. A force constant is the Cartesian one between the bond's two atoms, along the bond, and not a valence one.", "intensities": "An intensity is the usual double-harmonic one, per mole of cells, for only the named directions of the field. The normal one is from the slope of the whole cell's dipole, so it includes the slab's screening, and is that for a field in the vacuum. That slope is found from the forces in fields of ±0.1 V/Å in PBEsol, and otherwise from the displacements. The in-plane one sums both directions, from PBEsol's Born charges by perturbation theory, with no dipole correction. These are rough on so few k-points, and what their sum misses zero by is taken off the slab's own heavy atoms. ", "anharmonicity": "“With anharmonicity” is an estimate for stretches of H, which takes each bond as a Morse oscillator whose exponent is from DFT's forces at ±0.06 Å, with one exponent for all of a carbon's H. It's rough for hydrogen-bonded groups."}, "known_errors": ["Against 27 measured bands of groups on oxides and nitrides, mostly as powders or films, r²SCAN+rVV10's wavenumbers (with anharmonicity for stretches of H, and otherwise harmonic) are a median 1.5% off, or 27 cm⁻¹, with 11 too high. 25 are within 6%, and the worst is 9% off. Of 24 differences of 20 cm⁻¹ or more between like bands, 19 have the right sign, and their median error is 60%. 2 more measured bands couldn't be matched with a calculated one. 1 hadn't finished, and couldn't turn the verdict. That missed our marks, which were a median of 2.5%, nine in ten within 6%, four signs in five, and differences to 50%.", "Intensities weren't checked on surfaces. In 21 measured bands of 8 small gases, r²SCAN+rVV10's are a median 18% off, and lie between 0.7 and 1.6 times the measured ones, which are themselves unsure by 10 to 20%.", "The former's intensities of over 10 km/mol changed by a median of under 1% (at most 87%).", "The former's intensities of over 10 km/mol changed by a median 3% (at most 25%).", "Wavenumbers are unscaled, and are for this one structure at rest, with its periodic images moving in phase. Overtones, Fermi resonances, line widths, temperature, other conformers and sites, and coupling to groups that are held are all left out."], "before_the_step": {"moving_atoms": "Si₅H₆O₇", "modes_given": "20 of 54", "bands": [{"assignment": "O–H stretch of OH on Si", "at": "O117", "modes": 1, "harmonic_per_cm": {"r²SCAN+rVV10": 3859, "rev-vdW-DF2": 3737, "PBEsol": 3757}, "with_anharmonicity_per_cm": 3675, "harmonic_with_D_per_cm": 2810, "bond_Å": {"r²SCAN+rVV10": 0.959, "rev-vdW-DF2": 0.969, "PBEsol": 0.969}, "force_constant_eV_per_Å2": 51.1}, {"assignment": "O–H stretch of weakly hydrogen-bonded OH on Si", "at": "O103", "modes": 1, "harmonic_per_cm": {"r²SCAN+rVV10": 3757, "rev-vdW-DF2": 3616, "PBEsol": 3628}, "with_anharmonicity_per_cm": 3565, "harmonic_with_D_per_cm": 2737, "bond_Å": {"r²SCAN+rVV10": 0.965, "rev-vdW-DF2": 0.977, "PBEsol": 0.977}, "force_constant_eV_per_Å2": 48.7, "hydrogen_bond": "2.57 Å from H to O"}, {"assignment": "O–H stretch of hydrogen-bonded OH on Si", "at": "O100", "modes": 1, "harmonic_per_cm": {"r²SCAN+rVV10": 3657, "rev-vdW-DF2": 3505, "PBEsol": 3359}, "with_anharmonicity_per_cm": 3450, "harmonic_with_D_per_cm": 2663, "bond_Å": {"r²SCAN+rVV10": 0.97, "rev-vdW-DF2": 0.982, "PBEsol": 0.992}, "force_constant_eV_per_Å2": 45.8, "hydrogen_bond": "2.02 Å from H to O"}, {"assignment": "O–H stretch of hydrogen-bonded OH on Si", "at": "O111", "modes": 1, "harmonic_per_cm": {"r²SCAN+rVV10": 3562, "rev-vdW-DF2": 3414, "PBEsol": 3317}, "with_anharmonicity_per_cm": 3340, "harmonic_with_D_per_cm": 2596, "bond_Å": {"r²SCAN+rVV10": 0.974, "rev-vdW-DF2": 0.987, "PBEsol": 0.994}, "force_constant_eV_per_Å2": 43.6, "hydrogen_bond": "1.92 Å from H to O"}, {"assignment": "O–H stretch of hydrogen-bonded OH on Si", "at": "O104", "modes": 1, "harmonic_per_cm": {"r²SCAN+rVV10": 3493, "rev-vdW-DF2": 3339, "PBEsol": 3172}, "with_anharmonicity_per_cm": 3264, "harmonic_with_D_per_cm": 2544, "bond_Å": {"r²SCAN+rVV10": 0.978, "rev-vdW-DF2": 0.992, "PBEsol": 1.003}, "force_constant_eV_per_Å2": 41.7, "hydrogen_bond": "1.86 Å from H to O"}, {"assignment": "O–H stretch of hydrogen-bonded OH on Si", "at": "O114", "modes": 1, "harmonic_per_cm": {"r²SCAN+rVV10": 3420, "rev-vdW-DF2": 3262, "PBEsol": 3056}, "with_anharmonicity_per_cm": 3184, "harmonic_with_D_per_cm": 2494, "bond_Å": {"r²SCAN+rVV10": 0.98, "rev-vdW-DF2": 0.993, "PBEsol": 1.005}, "force_constant_eV_per_Å2": 40.8, "hydrogen_bond": "1.76 Å from H to O"}, {"assignment": "bend of OH on Si", "at": "O114", "modes": 1, "harmonic_per_cm": {"r²SCAN+rVV10": 1236, "rev-vdW-DF2": 1235, "PBEsol": 1309}}, {"assignment": "antisymmetric Si–O stretch of O on two Si", "at": "O98", "modes": 1, "harmonic_per_cm": {"r²SCAN+rVV10": 1194, "rev-vdW-DF2": 1154, "PBEsol": 1161}, "harmonic_with_D_per_cm": 1194, "bond_Å": {"r²SCAN+rVV10": 1.606, "rev-vdW-DF2": 1.618, "PBEsol": 1.616}, "force_constant_eV_per_Å2": 27.7}, {"assignment": "bend of OH on Si", "at": "O104 O111", "modes": 1, "harmonic_per_cm": {"r²SCAN+rVV10": 1085, "rev-vdW-DF2": 1075, "PBEsol": 1111}, "harmonic_with_D_per_cm": 799}, {"assignment": "bend of OH on Si", "at": "O104 O111", "modes": 1, "harmonic_per_cm": {"r²SCAN+rVV10": 1036, "rev-vdW-DF2": 1020, "PBEsol": 1039}}, {"assignment": "bend of OH on Si", "at": "O100", "share_percent": 56, "mixed_with": "Si–O stretch of OH on Si (24%); motion of the slab's own bonds (16%)", "modes": 1, "harmonic_per_cm": {"r²SCAN+rVV10": 999, "rev-vdW-DF2": 982, "PBEsol": 1014}}, {"assignment": "antisymmetric Si–O stretch of OH on Si", "at": "O117", "modes": 1, "harmonic_per_cm": {"r²SCAN+rVV10": 982, "rev-vdW-DF2": 951, "PBEsol": 968}, "harmonic_with_D_per_cm": 988, "bond_Å": {"r²SCAN+rVV10": 1.623, "rev-vdW-DF2": 1.637, "PBEsol": 1.632}, "force_constant_eV_per_Å2": 28.0}, {"assignment": "bend of OH on Si", "at": "O103", "share_percent": 50, "mixed_with": "Si–O stretch of OH on Si (29%); motion of the slab's own bonds (15%)", "modes": 1, "harmonic_per_cm": {"r²SCAN+rVV10": 960, "rev-vdW-DF2": 946, "PBEsol": 944}}, {"assignment": "Si–O stretch of OH on Si", "at": "O100 O103 O104 O111", "share_percent": 59, "mixed_with": "bend of OH on Si (13%); antisymmetric Si–O stretch of OH on Si (11%)", "modes": 5, "harmonic_per_cm": {"r²SCAN+rVV10": 917, "rev-vdW-DF2": 888, "PBEsol": 899}, "range_per_cm": [886, 951], "by_field_per_cm": {"normal": 927, "in_plane": 913}, "harmonic_with_D_per_cm": 925, "bond_Å": {"r²SCAN+rVV10": 1.63, "rev-vdW-DF2": 1.644, "PBEsol": 1.64}, "force_constant_eV_per_Å2": 26.1}, {"assignment": "bend of OH on Si", "at": "O117", "share_percent": 48, "mixed_with": "symmetric Si–O stretch of OH on Si (41%)", "modes": 1, "harmonic_per_cm": {"r²SCAN+rVV10": 805, "rev-vdW-DF2": 783, "PBEsol": 776}}, {"assignment": "torsion of OH on Si", "at": "O100 O114", "coupling_percent": 7, "modes": 1, "harmonic_per_cm": {"r²SCAN+rVV10": 505, "rev-vdW-DF2": 503, "PBEsol": 611}, "normal_intensity_km_per_mol": {"r²SCAN+rVV10": 0.4, "rev-vdW-DF2": 0.6, "PBEsol": 0.1}}], "strongest_left_out_for_their_coupling": ["torsion of OH on Si", "skeletal bend at Si on four O"]}, "after_the_step": {"moving_atoms": "HfSi₅H₅O₇Cl₃", "modes_given": "24 of 63", "bands": [{"assignment": "O–H stretch of OH on Si", "at": "O117", "modes": 1, "harmonic_per_cm": {"r²SCAN+rVV10": 3863, "rev-vdW-DF2": 3734, "PBEsol": 3759}, "with_anharmonicity_per_cm": 3678, "harmonic_with_D_per_cm": 2813, "bond_Å": {"r²SCAN+rVV10": 0.959, "rev-vdW-DF2": 0.969, "PBEsol": 0.969}, "force_constant_eV_per_Å2": 51.1}, {"assignment": "O–H stretch of weakly hydrogen-bonded OH on Si", "at": "O104", "modes": 1, "harmonic_per_cm": {"r²SCAN+rVV10": 3603, "rev-vdW-DF2": 3455, "PBEsol": 3341}, "with_anharmonicity_per_cm": 3391, "harmonic_with_D_per_cm": 2624, "bond_Å": {"r²SCAN+rVV10": 0.973, "rev-vdW-DF2": 0.985, "PBEsol": 0.992}, "force_constant_eV_per_Å2": 44.4, "hydrogen_bond": "2.37 Å from H to Cl"}, {"assignment": "O–H stretch of weakly hydrogen-bonded OH on Hf and Si", "at": "O103", "modes": 1, "harmonic_per_cm": {"r²SCAN+rVV10": 3581, "rev-vdW-DF2": 3453, "PBEsol": 3437}, "with_anharmonicity_per_cm": 3378, "harmonic_with_D_per_cm": 2608, "bond_Å": {"r²SCAN+rVV10": 0.975, "rev-vdW-DF2": 0.986, "PBEsol": 0.988}, "force_constant_eV_per_Å2": 43.9, "hydrogen_bond": "2.45 Å from H to O"}, {"assignment": "O–H stretch of hydrogen-bonded OH on Si", "at": "O100", "modes": 1, "harmonic_per_cm": {"r²SCAN+rVV10": 3564, "rev-vdW-DF2": 3410, "PBEsol": 3244}, "with_anharmonicity_per_cm": 3343, "harmonic_with_D_per_cm": 2597, "bond_Å": {"r²SCAN+rVV10": 0.974, "rev-vdW-DF2": 0.987, "PBEsol": 0.998}, "force_constant_eV_per_Å2": 43.6, "hydrogen_bond": "1.93 Å from H to O"}, {"assignment": "O–H stretch of hydrogen-bonded OH on Si", "at": "O114", "modes": 1, "harmonic_per_cm": {"r²SCAN+rVV10": 3368, "rev-vdW-DF2": 3220, "PBEsol": 3026}, "with_anharmonicity_per_cm": 3119, "harmonic_with_D_per_cm": 2455, "bond_Å": {"r²SCAN+rVV10": 0.983, "rev-vdW-DF2": 0.996, "PBEsol": 1.009}, "force_constant_eV_per_Å2": 39.3, "hydrogen_bond": "1.71 Å from H to O"}, {"assignment": "antisymmetric Si–O stretch of O on two Si", "at": "O98", "share_percent": 71, "modes": 1, "harmonic_per_cm": {"r²SCAN+rVV10": 1194, "rev-vdW-DF2": 1150, "PBEsol": 1168}, "harmonic_with_D_per_cm": 1192, "bond_Å": {"r²SCAN+rVV10": 1.606, "rev-vdW-DF2": 1.618, "PBEsol": 1.614}, "force_constant_eV_per_Å2": 27.5}, {"assignment": "bend of OH on Si", "at": "O114", "share_percent": 80, "modes": 1, "harmonic_per_cm": {"r²SCAN+rVV10": 1185, "rev-vdW-DF2": 1178, "PBEsol": 1234}}, {"assignment": "bend of OH on Hf and Si", "at": "O103", "modes": 1, "harmonic_per_cm": {"r²SCAN+rVV10": 1093, "rev-vdW-DF2": 1066, "PBEsol": 1024}}, {"assignment": "bend of OH on Si", "at": "O100 O104", "share_percent": 68, "modes": 2, "harmonic_per_cm": {"r²SCAN+rVV10": 1028, "rev-vdW-DF2": 1016, "PBEsol": 1045}, "range_per_cm": [1012, 1039], "by_field_per_cm": {"normal": 1020, "in_plane": 1029}}, {"assignment": "antisymmetric Si–O stretch of OH on Si", "at": "O114 O117", "share_percent": 79, "modes": 1, "harmonic_per_cm": {"r²SCAN+rVV10": 981, "rev-vdW-DF2": 948, "PBEsol": 965}, "harmonic_with_D_per_cm": 977, "bond_Å": {"r²SCAN+rVV10": 1.619, "rev-vdW-DF2": 1.633, "PBEsol": 1.628}, "force_constant_eV_per_Å2": 28.1}, {"assignment": "Si–O stretch of OH on Si", "at": "O100 O104 O114", "share_percent": 72, "modes": 3, "harmonic_per_cm": {"r²SCAN+rVV10": 918, "rev-vdW-DF2": 886, "PBEsol": 899}, "range_per_cm": [906, 943], "by_field_per_cm": {"normal": 931, "in_plane": 910}, "harmonic_with_D_per_cm": 927, "bond_Å": {"r²SCAN+rVV10": 1.627, "rev-vdW-DF2": 1.641, "PBEsol": 1.636}, "force_constant_eV_per_Å2": 26.3}, {"assignment": "Si–O stretch of OH on Hf and Si", "at": "O103", "modes": 1, "harmonic_per_cm": {"r²SCAN+rVV10": 837, "rev-vdW-DF2": 807, "PBEsol": 814}, "bond_Å": {"r²SCAN+rVV10": 1.674, "rev-vdW-DF2": 1.686, "PBEsol": 1.683}, "force_constant_eV_per_Å2": 18.9}, {"assignment": "bend of OH on Si", "at": "O117", "share_percent": 69, "mixed_with": "symmetric Si–O stretch of OH on Si (23%)", "modes": 1, "harmonic_per_cm": {"r²SCAN+rVV10": 809, "rev-vdW-DF2": 791, "PBEsol": 782}}, {"assignment": "torsion of OH on Si", "at": "O114", "share_percent": 64, "mixed_with": "motion of the slab's own bonds (16%)", "coupling_percent": 8, "modes": 1, "harmonic_per_cm": {"r²SCAN+rVV10": 776, "rev-vdW-DF2": 767, "PBEsol": 843}}, {"assignment": "torsion of OH on Si", "at": "O100 O114", "coupling_percent": 5, "modes": 1, "harmonic_per_cm": {"r²SCAN+rVV10": 580, "rev-vdW-DF2": 582}, "harmonic_with_D_per_cm": 426}, {"assignment": "torsion of OH on Si", "at": "O104", "coupling_percent": 4, "modes": 1, "harmonic_per_cm": {"r²SCAN+rVV10": 486, "rev-vdW-DF2": 480, "PBEsol": 548}, "harmonic_with_D_per_cm": 357}, {"assignment": "Hf–Cl stretch of Cl on Hf", "at": "Cl121", "coupling_percent": 4, "modes": 1, "harmonic_per_cm": {"r²SCAN+rVV10": 376, "rev-vdW-DF2": 366, "PBEsol": 374}, "harmonic_with_D_per_cm": 376, "bond_Å": {"r²SCAN+rVV10": 2.33, "rev-vdW-DF2": 2.336, "PBEsol": 2.321}, "force_constant_eV_per_Å2": 13.8}, {"assignment": "antisymmetric Hf–Cl stretch of Cl on Hf", "at": "Cl122 Cl123", "share_percent": 46, "mixed_with": "skeletal bend at Si on four O (28%)", "coupling_percent": 25, "modes": 2, "harmonic_per_cm": {"r²SCAN+rVV10": 341, "rev-vdW-DF2": 330, "PBEsol": 333}, "range_per_cm": [340, 344], "harmonic_with_D_per_cm": 325, "bond_Å": {"r²SCAN+rVV10": 2.382, "rev-vdW-DF2": 2.387, "PBEsol": 2.377}, "force_constant_eV_per_Å2": 11.0}, {"assignment": "Hf–Cl stretch of Cl on Hf", "at": "Cl123", "share_percent": 76, "coupling_percent": 17, "modes": 1, "harmonic_per_cm": {"r²SCAN+rVV10": 321, "rev-vdW-DF2": 314, "PBEsol": 317}, "harmonic_with_D_per_cm": 318, "normal_intensity_km_per_mol": {"r²SCAN+rVV10": 0.7, "rev-vdW-DF2": 0.1, "PBEsol": 0.0}, "bond_Å": {"r²SCAN+rVV10": 2.395, "rev-vdW-DF2": 2.401, "PBEsol": 2.392}, "force_constant_eV_per_Å2": 10.4}], "strongest_left_out_for_their_coupling": ["skeletal bend at Si on four O", "bend of OH on Hf and Si", "Hf–O stretch of OH on Hf and Si"]}, "difference_spectrum": {"about": "r²SCAN+rVV10's harmonic spectrum of the moving groups alone, after the step less before, for a field along the normal, with Gaussian lines 20 cm⁻¹ wide at half height. These are its largest peaks above 1140 cm⁻¹ that come from the bands given, each as the km/mol of one line of the same height. A band that only shifts makes a loss beside a gain, though one of the two can be too low or too weak to be listed. Gases aren't included. Nor are any groups that were held, whose intensities can change by as much or more, as an adsorbate screens or turns them.", "peaks": [{"per_cm": 3876, "mostly": "O–H stretch of OH on Si"}, {"per_cm": 3856, "mostly": "O–H stretch of OH on Si"}, {"per_cm": 3757, "mostly": "O–H stretch of weakly hydrogen-bonded OH on Si"}, {"per_cm": 3657, "mostly": "O–H stretch of hydrogen-bonded OH on Si"}, {"per_cm": 3603, "mostly": "O–H stretch of weakly hydrogen-bonded OH on Si"}, {"per_cm": 3568, "mostly": "O–H stretch of hydrogen-bonded OH on Si"}, {"per_cm": 3493, "mostly": "O–H stretch of hydrogen-bonded OH on Si"}, {"per_cm": 3420, "mostly": "O–H stretch of hydrogen-bonded OH on Si"}, {"per_cm": 3368, "mostly": "O–H stretch of hydrogen-bonded OH on Si"}, {"per_cm": 1236, "mostly": "bend of OH on Si"}, {"per_cm": 1197, "mostly": "antisymmetric Si–O stretch of O on two Si"}, {"per_cm": 1176, "mostly": "antisymmetric Si–O stretch of O on two Si"}], "held_groups": "By PBEsol's forces in fields of ±0.1 V/Å, and with each bond as a local mode, the held bonds' stretches' summed normal intensity goes from 35 to 30 km/mol for 4 O–H."}, "run_times": ["r²SCAN+rVV10 relaxation in VASP, after a rough warm-up in PBEsol, 2 runs (118 to 121 atoms): 390 to 2,561 s each on 32 vCPUs (AMD EPYC, Intel Xeon).", "r²SCAN+rVV10 force constants and dipole derivatives by finite differences in VASP, after a rough warm-up in PBEsol, 16 runs (118 to 121 atoms): 1,241 to 7,803 s each on 32 vCPUs (AMD EPYC, Intel Xeon).", "rev-vdW-DF2 relaxation in VASP, after a rough warm-up in PBEsol, 2 runs (118 to 121 atoms): 1,803 to 2,008 s each on 16 vCPUs (AMD EPYC).", "rev-vdW-DF2 force constants and dipole derivatives by finite differences in VASP, after a rough warm-up in PBEsol, 12 runs (118 to 121 atoms): 871 to 10,769 s each on 16 vCPUs (AMD EPYC, Intel Xeon).", "PBEsol relaxation in VASP, after a rough warm-up in PBEsol, 2 runs (118 to 121 atoms): 1,001 to 1,360 s each on 16 vCPUs (AMD EPYC).", "PBEsol force constants and dipole derivatives by finite differences in VASP, after a rough warm-up in PBEsol, 12 runs (118 to 121 atoms): 507 to 4,719 s each on 16 vCPUs (AMD EPYC).", "PBEsol Born charges by perturbation theory in VASP, after a rough warm-up in PBEsol, 2 runs (118 to 121 atoms): 3,213 to 4,928 s each on 16 vCPUs (AMD EPYC).", "PBEsol forces in two fields along the normal in VASP, after a rough warm-up in PBEsol, 2 runs (118 to 121 atoms): 388 to 470 s each on 16 vCPUs (AMD EPYC)."]}